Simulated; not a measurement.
{"series": "dissociative adsorption, as the site changes (reaction: Si₂Cl₆(g) → SiCl₃* + SiCl₃*; crystal: Si; face: (001)-2×1; cover of the other sites: H)", "what_changes": "the site", "about": "These values are gathered from the members' own records, and the series may have further members that aren't given here. A pair of members is compared in the methods that have both. The methods disagree on it if two put it in opposite orders, each by more than any stated margin, and it's otherwise too close to tell if one is within that margin. Signs are counted likewise. A percentage is null where the mean size is within the margin. Agreement between methods doesn't show that they're right.", "quantities": [{"quantity": "the reaction energy, in eV", "methods_and_checks": ["Plane-wave PAW DFT on slabs in the DFT code, with no zero-point terms. A learned potential proposed the structures, r²SCAN+rVV10 converged them, and any other method is a single point on those. This sort of step missed our check against measurements. Against 3 measured activation energies of hydrides' and HCl's sticking on Si(001) and Ge(001), with zero-point terms added and the lowest of our mechanisms for each, r²SCAN+rVV10 was off by 0.33 eV on average (98% of their mean size), and too low in each. On the same structures the error was 0.26 eV (77%) in HSE06-D3(BJ), 0.21 eV (62%) in rev-vdW-DF2, 0.19 eV (57%) in RPBE. An apparent activation energy of sticking is only a rough measure of the saddle's energy from the gas. RPBE has no dispersion term, so can put a state that dispersion binds, as it does a large adsorbed molecule, far too high. The methods' agreement is therefore also counted without it."], "members": [{"member": "at neighbouring atoms of two dimers in one row (bare Si and bare Si)", "r²SCAN+rVV10": -2.98, "HSE06-D3(BJ)": -3.36, "rev-vdW-DF2": -2.97, "RPBE": -1.45, "ωB97M-V": -3.54}, {"member": "at the two atoms of one dimer (bare Si and bare Si)", "note": "Its own record lists a doubt.", "r²SCAN+rVV10": -3.0, "HSE06-D3(BJ)": -3.36, "rev-vdW-DF2": -2.81, "RPBE": -1.31}], "agreement": {"margin": 0.03, "all methods but RPBE": {"on_each_member's_sign": {"agree": 2, "disagree": 0}, "on_each_pair's_order": {"agree": 0, "disagree": 0, "too_close_to_tell": 1}}, "all methods": {"on_each_member's_sign": {"agree": 2, "disagree": 0}, "on_each_pair's_order": {"agree": 0, "disagree": 0, "too_close_to_tell": 1}}, "HSE06-D3(BJ) against r²SCAN+rVV10": {"on_each_member's_sign": {"agree": 2, "disagree": 0}, "on_each_pair's_order": {"agree": 0, "disagree": 0, "too_close_to_tell": 1}, "mean_difference": -0.37, "mean_absolute_difference_as_percent_of_the_mean_size": 12.4, "mean_absolute_difference_in_changes_between_members_as_percent_of_their_mean_size": null}, "rev-vdW-DF2 against r²SCAN+rVV10": {"on_each_member's_sign": {"agree": 2, "disagree": 0}, "on_each_pair's_order": {"agree": 0, "disagree": 0, "too_close_to_tell": 1}, "mean_difference": 0.1, "mean_absolute_difference_as_percent_of_the_mean_size": 3.3, "mean_absolute_difference_in_changes_between_members_as_percent_of_their_mean_size": null}, "RPBE against r²SCAN+rVV10": {"on_each_member's_sign": {"agree": 2, "disagree": 0}, "on_each_pair's_order": {"agree": 0, "disagree": 0, "too_close_to_tell": 1}, "mean_difference": 1.61, "mean_absolute_difference_as_percent_of_the_mean_size": 53.8, "mean_absolute_difference_in_changes_between_members_as_percent_of_their_mean_size": null}}}]}